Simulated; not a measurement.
{"formula": "SrScO(BO3)", "space_group": "Pnma", "property": "relaxed structure and formation energy", "method": {"name": "r²SCAN", "program": "dft", "known_error": "On oxides and halides in our tests, it missed measured formation enthalpies by 0.07 eV per atom and volumes by 1% on average. Its competing phases and elements may have used any of our builds. Put on one zero, their energies agreed within 0.13 meV per atom in nine of ten, but about one magnetic run in fifty ended in another state."}, "notes": ["The hull is built from a list of measured and predicted phases of these elements, in the same method. Most of those were relaxed by a learned potential and then loosely by DFT, which in a few left the potential's cell as it was.", "In our tests the cohesive energies of 22 transition metals missed by 0.4 eV per atom on average, and a compound carries its elements' errors in proportion.", "A label such as O1 counts that element's sites, in the structure's order.", "Our list of phases has no other structure of this formula, so none was compared.", "The gap in r²SCAN is typically 20 to 30% too narrow, by our tests."], "values": {"formation_energy_eV_per_atom": -3.311, "energy_above_hull_meV_per_atom": 31, "cohesive_energy_eV_per_atom": 6.65, "band_gap_eV": 4.61, "gap_is_direct": true, "least_direct_gap_eV": 4.61, "density_g_per_cm3": 3.93, "volume_Å3_per_atom": 12.52, "magnetic_order": "none", "dimensions_of_bonding": 3, "is_polar": false, "nearest_neighbours_Å": {"B–O": 1.36, "Sc–O": 2.08, "Sr–O": 2.46}, "neighbours": {"Sr": "7 O at 2.46 to 2.64 Å", "Sc": "6 O at 2.08 to 2.25 Å [ScO₆ octahedron, angles 77 to 109°]", "B": "3 O (1 at 1.36, 1 at 1.38 and 1 at 1.40 Å)", "O1": "3 Sc (1 at 2.08 and 2 at 2.09 Å) and 1 Sr at 2.48 Å", "O2": "1 B at 1.36 Å and 3 Sr (2 at 2.46 and 1 at 2.61 Å)", "O3": "1 B at 1.38 Å, 1 Sc at 2.15 Å (B–O–Sc 116°) and 2 Sr at 2.55 Å", "O4": "1 B at 1.40 Å, 2 Sc at 2.25 Å and 1 Sr at 2.64 Å"}, "shortest_distances_of_other_pairs_Å": {"Sc–Sc": 3.13, "Sr–Sr": 3.39, "Sr–Sc": 3.74}, "lowest_mixture_of_other_formulas": [{"formula": "Sr3Sc(BO3)3", "space_group": "R-3", "share_of_atoms": 0.762, "formation_energy_eV_per_atom": -3.181, "structure_is_from": "the Materials Project"}, {"formula": "Sc2O3", "space_group": "Ia-3", "share_of_atoms": 0.238, "formation_energy_eV_per_atom": -3.857, "structure_is_from": "the Materials Project"}], "energy_above_that_mixture_meV_per_atom": 31}, "structure": {"cell": {"a": 10.746, "b": 3.389, "c": 9.623}, "sites": [["Sr", "4c", 0.0913, 0.25, 0.1544], ["Sc", "4c", 0.11, 0.25, 0.5596], ["B", "4c", 0.1954, 0.25, 0.8595], ["O", "4c", -0.007, 0.25, 0.3878], ["O", "4c", 0.0704, 0.25, 0.8845], ["O", "4c", 0.2435, 0.25, 0.7264], ["O", "4c", 0.2759, 0.25, 0.9734]], "relaxed_in": "r²SCAN", "before_relaxation": {"source": "a guess, made by putting other elements into a known structure and scaling its cell", "space_group": "Pnma", "cell": {"a": 10.464, "b": 3.423, "c": 9.598}, "sites": [["Sr", "4c", 0.0887, 0.25, 0.1591], ["Sc", "4c", 0.1101, 0.25, 0.5716], ["B", "4c", 0.1954, 0.25, 0.8649], ["O", "4c", 0.002, 0.25, 0.3844], ["O", "4c", 0.0621, 0.25, 0.8747], ["O", "4c", 0.2566, 0.25, 0.7343], ["O", "4c", 0.2662, 0.25, 0.9892]]}}, "notes_on_the_results": {"notes": ["DFT reaches this structure both by itself and after a learned potential has taken the relaxation's first steps. No distortion of lower symmetry was looked for, except any that an order of spins or orbitals brings, so the crystal may be unstable against one.", "Through its 7 O, Sr shares edges with 4 Sr, 2 Sc and 1 B, and corners with 3 Sc and 4 B. Through its 6 O, Sc shares edges with 2 Sr and 4 Sc, and corners with 3 Sr and 3 B. Through its 3 O, B shares an edge with 1 Sr, and corners with 4 Sr and 3 Sc.", "The formation energy is relative to fcc Sr (ferromagnetic in r²SCAN, unlike the real metal; the moments lower that metal by about 8 meV per Sr atom), hcp Sc (ferromagnetic in r²SCAN, unlike the real metal; the moments lower that metal by about 40 meV per Sc atom), α-rhombohedral B and O₂ molecules.", "No moments survive from a start with parallel spins.", "The band gap is direct, at Γ."]}, "run_times": {"relaxation_and_ground_state": ["The learned potential PET-MAD, first guess at the structure, which DFT may not use (28 atoms): 17 s on 4 vCPUs (AMD EPYC).", "r²SCAN single point, 2 runs (28 atoms, 32 k-points, spin-polarised): 23 to 27 s each on 4 vCPUs (AMD EPYC).", "r²SCAN single point (28 atoms, 108 k-points): 11 s on 16 vCPUs (AMD EPYC).", "r²SCAN relaxation, 2 runs (28 atoms, 6 steps): 9 s (20 k-points) and 15 s (32 k-points) on 16 vCPUs (AMD EPYC).", "r²SCAN single point with band energies (28 atoms, 32 k-points, bands at 70 k-points): 15 s on 16 vCPUs (AMD EPYC).", "r²SCAN single point with band energies (28 atoms, 32 k-points, bands at 4 k-points): 16 s on 4 vCPUs (AMD EPYC).", "Together these used 19 vCPU-minutes."]}}